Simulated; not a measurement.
{"formula": "Ba2YNbO6", "space_group": "Fm-3m", "property": "quasiparticle band gap", "method": {"name": "G₀W₀ from r²SCAN, without phonons or spin–orbit coupling, but for the values that name the coupling", "program": "dft", "known_error": "In our tests on 47 oxides of early transition metals, G₀W₀ from r²SCAN was nearly always too wide: by 0.3 eV on average against ten band gaps, and by 1.2 against 37 edges of absorption. With Ti, V or Cr that is probably partly because our basis is incomplete."}, "notes": ["For the gap with spin–orbit coupling, each band edge is moved as the coupling moves it in r²SCAN.", "Excitons absorb light below this gap: by some tens of meV in a covalent semiconductor, by up to several tenths of an eV in an oxide, and by 1 to 4 eV where molecular ions or separate groups, such as NO₂⁻ or VO₄³⁻, hold them.", "The DFT code gives the quasiparticle levels, and our own scripts extrapolate them in plane waves and k-points and interpolate them onto a denser mesh of k-points.", "Coordinates of k are in the reciprocal axes of the conventional cell."], "caution": "Some of these results are doubtful; see the notes after them.", "values": {"band_gap_eV": 4.95, "gap_type": "direct, or nearly so", "valence_top_at": "Γ", "conduction_bottom_at": "Γ", "least_direct_gap_eV": 4.95, "numerical_error_eV": 0.08, "quasiparticle_weight_at_valence_top": 0.76, "quasiparticle_weight_at_conduction_bottom": 0.81, "gap_between_the_same_states_in_r²SCAN_eV": 3.53, "gap_between_the_same_states_with_bare_exchange_eV": 13.6, "band_gap_with_spin_orbit_eV": 4.92, "least_direct_gap_with_spin_orbit_eV": 4.92}, "measured": ["Measured: band gap 3.8 eV (powder, diffuse reflectance)."], "structure": {"cell": {"a": 8.46}, "sites": [["Ba", "8c", 0.25, 0.25, 0.25], ["Y", "4a", 0, 0, 0], ["Nb", "4b", 0.5, 0.5, 0.5], ["O", "24e", 0.2641, 0, 0]], "relaxed_in": "r²SCAN", "starting_structure": "a measured one from the Crystallography Open Database"}, "ground_state": {"method": "r²SCAN", "program": "dft", "energy_above_hull_meV_per_atom": 0, "band_gap_eV": 3.53, "magnetic_order": "none"}, "notes_on_the_results": {"notes": ["Those differ slightly, which adds to the error of any difference between the runs, and can by itself fail a check.", "Other k-points, in another valley or along a flat band, lie so near an edge in energy that whether the gap is direct is too close to tell. Taken at face value, the valence band is 0.03 eV lower at a point near k = (0.5, 0, 0) than at Γ, and the conduction band is 0.01 eV higher at a point near k = (0.5, 0, 0) than at Γ.", "On 64 k-points, with the screening and the empty bands cut off at 100 eV, G₀W₀'s gap is an unconverged 4.63 eV. Extrapolating the mesh, from 16 and 64 points, changes that by +0.01 eV. Extrapolating the basis, by runs with harder PAW files and cutoffs of up to 260 eV on a coarser mesh, and by a remainder that is fitted to higher cutoffs in small cells, changes it by +0.31 eV. The numerical error is about ±0.08 eV, mostly from the basis."]}, "run_times": {"this_property": ["G₀W₀@r²SCAN quasiparticle energies with their ground state, 3 runs (10 atoms, 384 bands, 100 eV screening cutoff): from 9 s (16 k-points) to 32 s (4×4×4 k-mesh) on 4 vCPUs (AMD EPYC), summing to 50 s.", "G₀W₀@r²SCAN quasiparticle energies with their ground state, 3 runs (10 atoms, 4 k-points): from 34 s (410 bands, 105 eV screening cutoff) to 4.2 min (1,481 bands, 260 eV screening cutoff) on 4 vCPUs (AMD EPYC), summing to 6.0 min.", "r²SCAN single point with band energies (10 atoms, 4×4×4 k-mesh, bands at 4 k-points): 5 s on 4 vCPUs (AMD EPYC).", "r²SCAN+SOC single point with band energies (10 atoms, 4×4×4 k-mesh, with a search for the band edges over many further k-points): 8 s on 16 vCPUs (AMD EPYC).", "Together these used 30 vCPU-minutes."]}}